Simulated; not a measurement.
{"formula": "Ni8Ir", "space_group": "I4/mmm", "property": "magnetic moments under pressure", "method": {"name": "r²SCAN, from cells of slightly less and more volume with the shape and atoms relaxed, at 0 K", "program": "dft", "known_error": "In our tests of r²SCAN on three strongly magnetic metals, the net moment's fall with pressure was within 12% of the measured one in two of them, but three times too small in YFe₂, and in 29 crystals whose d ln m/d ln V was 1 or more, another meta-GGA found no magnetic order in half, and typically differed by a factor of two in the rest."}, "notes": ["Those differ slightly, which adds to the error of any difference between the runs, and can by itself fail a check.", "The values leave out spin–orbit coupling.", "The remaining notes are on the crystal's structure and ground state.", "The magnetic orders were compared without spin–orbit coupling, which is strong on Ir, and can change which is lowest.", "r²SCAN can give a metal moments that are too large, or that the real one lacks, and can choose the wrong order."], "structure": {"cell": {"a": 7.481, "c": 3.551}, "sites": [["Ni", "8h", 0.3318, 0.3318, 0], ["Ni", "8i", 0.3359, 0, 0], ["Ir", "2a", 0, 0, 0]], "relaxed_in": "r²SCAN", "starting_structure": "a calculated one from the Alexandria database"}, "values": {"log_moment_slope_with_log_volume": 0.71, "hydrostatic_bulk_modulus_GPa": 230}, "ground_state": {"method": "r²SCAN", "program": "dft", "energy_above_hull_meV_per_atom": 10, "magnetic_order": "ferromagnetic"}, "notes_on_the_results": {"notes": ["With 2% less and more volume (steps of 0.02 in ln V), and the shape and atoms relaxed, in the same magnetic order, the pressure changes by +4.82 and −4.38 GPa, which is a bulk modulus of 230 GPa. Each 1% of volume changes a by 0.34% and c by 0.33%.", "The integral of the spin density's size, which is 0.96 μB per atom, changes by −1.48% when squeezed and by +1.34% when stretched, so d ln m/d ln V is 0.71. The net moment changes by −0.083 and +0.072 μB per formula unit."]}, "run_times": {"this_property": ["r²SCAN relaxation in a fixed cell, 4 runs (9 atoms, 1,029 k-points, spin-polarised): from 24 s (1 step) to 32 s (3 steps) on 16 vCPUs (AMD EPYC), summing to 1.9 min.", "r²SCAN relaxation in a fixed cell (9 atoms, 1,029 k-points, spin-polarised, 1 step): 50 s on 16 vCPUs (AMD EPYC).", "Together these used 43 vCPU-minutes."]}}